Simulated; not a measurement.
{"formula": "Na2CrO4·4H2O", "space_group": "P2_1/c", "property": "effective masses", "method": {"name": "r²SCAN without spin–orbit coupling or phonons, as the bare bands' conductivity masses, averaged over each edge's carriers at 300 K", "program": "The DFT code and BoltzTraP2 26.3.1"}, "notes": ["A carrier's mass is the harmonic mean over directions.", "The distance to the next band is the least at one k-point, among the states within 0.1 eV of the edge.", "A density-of-states mass gives the effective density of states at 300 K, and can lie under the conductivity mass where a band isn't parabolic.", "Values are capped at 50 mₑ. A heavier mass is only rough, and the interpolation's noise can make it far too light.", "Coordinates of k are in the reciprocal axes of the conventional cell.", "The remaining notes are on the crystal's structure and ground state.", "In a chromate or an alkali metal's vanadate, the gap in r²SCAN can be too wide, as four were by 15 to 23% in our tests."], "caution": "Some of these results are doubtful; see the notes after them.", "values": {"electron_mass_mₑ": 41, "electron_masses_by_direction_mₑ": {"at 7° from a": 28, "at 7° from the normal to the ab plane": 42, "along b": "over 50"}, "electron_density_of_states_mass_mₑ": 18, "effective_density_of_conduction_states_at_300_K_per_cm3": 2e+21, "conduction_bottom_at": "zone-boundary point k = (0.5, 0, 0)", "distance_to_the_next_conduction_band_eV": 0.0, "hole_mass_mₑ": "over 50", "hole_masses_by_direction_mₑ": {"along b": "over 50", "at 2° from [10−1]": "over 50", "at 22° from the normal to the bc plane": "over 50"}, "hole_density_of_states_mass_mₑ": 28, "effective_density_of_valence_states_at_300_K_per_cm3": 3.7e+21, "valence_top_at": "Γ", "distance_to_the_next_valence_band_eV": 0.0}, "structure": {"cell": {"a": 6.145, "b": 11.049, "c": 12.09, "beta": 104.83}, "sites": [["Na", "4e", 0.0218, 0.1777, 0.389], ["Na", "4e", 0.2509, 0.0731, 0.0028], ["Cr", "4e", 0.2367, 0.6017, 0.761], ["O", "4e", 0.1236, 0.5704, 0.6272], ["O", "4e", 0.1461, 0.2435, 0.5806], ["O", "4e", 0.1541, 0.5076, 0.8455], ["O", "4e", 0.1622, 0.7396, 0.7878], ["O", "4e", 0.3001, 0.5939, 0.0671], ["O", "4e", 0.3653, 0.2293, 0.888], ["O", "4e", 0.3839, 0.5558, 0.3781], ["O", "4e", 0.4829, 0.0946, 0.7129], ["H", "4e", 0.0369, 0.2443, 0.6269], ["H", "4e", 0.2511, 0.5628, 0.9888], ["H", "4e", 0.2716, 0.1956, 0.6252], ["H", "4e", 0.3064, 0.6306, 0.3473], ["H", "4e", 0.3673, 0.5247, 0.1143], ["H", "4e", 0.4006, 0.188, 0.8236], ["H", "4e", 0.4005, 0.5098, 0.312], ["H", "4e", 0.484, 0.2096, 0.4106]], "relaxed_in": "r²SCAN", "starting_structure": "a calculated one from the Materials Project"}, "ground_state": {"method": "r²SCAN", "program": "dft", "energy_above_hull_meV_per_atom": 0, "magnetic_order": "none"}, "notes_on_the_results": {"notes": ["Electrons, whose edge lies at the zone-boundary point k = (0.5, 0, 0): 28.5 mₑ at 7° from a, 42.5 at 7° from the normal to the ab plane and 67 along b, with a harmonic mean of 40.8. Their density-of-states mass, with all bands and valleys, is 18.4 mₑ. At the edge's own wavevector, the next band lies 0.01 eV higher. Among the states within 0.1 eV of the edge, that vertical distance falls to zero.", "Holes, whose edge lies at Γ: 61 mₑ along b, 67 at 2° from [10−1] and 94 at 22° from the normal to the bc plane, with a harmonic mean of 72. Their density-of-states mass, with all bands and valleys, is 28.0 mₑ. At the edge's own wavevector, the next band lies 0.02 eV lower. Among the states within 0.1 eV of the edge, that vertical distance falls to zero.", "The interpolation failed our checks on a uniform k-mesh of 72 points, so these masses are from one of 192, with any finer points near the band edges."], "on_the_method": {"known_error": "We have no test on bands as narrow as its electrons' and holes', whose masses depend strongly on the functional, and whose real carriers often hop as small polarons."}}, "run_times": {"this_property": ["r²SCAN single point with band energies, 10 runs (76 atoms, 12 k-points): from 8 s (bands at 1 k-point) to 4.4 min (bands at 349 k-points) on 16 vCPUs, summing to 20 min.", "BoltzTraP2, band interpolation and Boltzmann transport, 2 runs (76 atoms, 22 bands): 4 s (45 irreducible k-points) and 4 s (374 irreducible k-points) on 4 vCPUs (Intel Xeon).", "Together these used 5.3 vCPU-hours."]}}